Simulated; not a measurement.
{"formula": "C12H17IO3", "space_group": "P2_1", "property": "effective masses", "method": {"name": "r²SCAN+rVV10 without spin–orbit coupling or phonons, as the bare bands' conductivity masses, averaged over each edge's carriers at 300 K", "program": "The DFT code and BoltzTraP2 26.3.1"}, "notes": ["A carrier's mass is the harmonic mean over directions.", "The distance to the next band is the least at one k-point, among the states within 0.1 eV of the edge.", "A density-of-states mass gives the effective density of states at 300 K, and can lie under the conductivity mass where a band isn't parabolic.", "Spin–orbit coupling on its heavy atoms can change the masses markedly.", "Coordinates of k are in the reciprocal axes of the conventional cell.", "The remaining notes are on the crystal's structure and ground state.", "In a crystal of molecules, the gap in r²SCAN+rVV10 was typically 35 to 45% narrower than by G₀W₀ in our tests."], "values": {"electron_mass_mₑ": 4.6, "electron_masses_by_direction_mₑ": {"along b": 2.6, "at 3° from a": 4.8, "at 3° from the normal to the ab plane": 20}, "electron_density_of_states_mass_mₑ": 4.0, "effective_density_of_conduction_states_at_300_K_per_cm3": 2e+20, "conduction_bottom_at": "zone-boundary point k = (0.5, 0, −0.5)", "distance_to_the_next_conduction_band_eV": 0.15, "hole_mass_mₑ": 3.1, "hole_masses_by_direction_mₑ": {"along b": 2.1, "at 20° from a": 3.0, "at 3° from [101]": 6.2}, "hole_density_of_states_mass_mₑ": 2.8, "effective_density_of_valence_states_at_300_K_per_cm3": 1.2e+20, "valence_top_at": "zone-boundary point k = (0.5, 0, 0)", "distance_to_the_next_valence_band_eV": 0.0}, "structure": {"cell": {"a": 6.546, "b": 9.115, "c": 11.131, "beta": 106.97}, "sites": [["C", "2a", -0.0073, 0.0022, 0.2499], ["C", "2a", 0.0575, 0.3491, 0.803], ["C", "2a", 0.1778, 0.9893, 0.6896], ["C", "2a", 0.1779, 0.9051, 0.4727], ["C", "2a", 0.197, 0.5761, 0.7234], ["C", "2a", 0.1935, 1, 0.3616], ["C", "2a", 0.2772, 0.9802, 0.8121], ["C", "2a", 0.294, 0.1476, 0.5373], ["C", "2a", 0.2926, 0.9944, 0.5907], ["C", "2a", 0.3693, 0.521, 0.2274], ["C", "2a", 0.4696, 0.4497, 0.3539], ["C", "2a", 0.486, 0.4773, 0.1327], ["H", "2a", 0.0043, 0.9908, 0.6556], ["H", "2a", 0.0114, 0.8885, 0.4696], ["H", "2a", 0.1072, 0.2813, 0.7355], ["H", "2a", 0.0799, 0.7977, 0.1774], ["H", "2a", 0.1629, 0.6897, 0.6939], ["H", "2a", 0.1899, 0.3514, 0.8893], ["H", "2a", 0.1818, 0.9721, 0.877], ["H", "2a", 0.2016, 0.4883, 0.1943], ["H", "2a", 0.2405, 0.5158, 0.6496], ["H", "2a", 0.25, 0.7974, 0.4707], ["H", "2a", 0.3351, 0.5742, 0.8069], ["H", "2a", 0.3308, 0.9677, 0.3308], ["H", "2a", 0.3522, 0.4081, 0.4939], ["H", "2a", 0.3748, 0.6401, 0.2396], ["H", "2a", 0.4382, 0.3661, 0.097], ["H", "2a", 0.4385, 0.5491, 0.0503], ["H", "2a", 0.4665, 0.33, 0.3424], ["O", "2a", 0.2364, 0.1474, 0.4123], ["O", "2a", 0.3444, 0.2615, 0.5954], ["O", "2a", 0.3532, 0.4911, 0.4383], ["I", "2a", 0.0742, 0.1368, 0.1022]], "relaxed_in": "r²SCAN+rVV10", "starting_structure": "a measured one from the Crystallography Open Database"}, "ground_state": {"method": "r²SCAN+rVV10", "program": "dft", "energy_above_hull_meV_per_atom": 152, "magnetic_order": "none"}, "notes_on_the_results": {"on_the_method": {"known_error": "We have no test on crystals of molecules or on bands as narrow as its electrons' and holes', whose masses depend strongly on the functional, and whose real carriers often hop as small polarons."}}, "run_times": {"this_property": ["r²SCAN+rVV10 single point with band energies, 5 runs (66 atoms, 16 k-points): from 38 s (bands at 32 k-points) to 3.7 min (bands at 320 k-points) on 16 vCPUs, summing to 9.3 min.", "BoltzTraP2, band interpolation and Boltzmann transport (66 atoms, 7 bands, 368 irreducible k-points): 3 s on 4 vCPUs (AMD EPYC).", "Together these used 2.5 vCPU-hours."]}}